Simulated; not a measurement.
{"film": "amorphous InGaZnO₄ of low density (4.75 g/cm³)", "defect": "an oxygen vacancy", "method": "Plane-wave PAW DFT in VASP 6.6.1, with the potentials In_d, Ga_d_GW, Zn, O and H, at 450 eV, in a periodic amorphous cell of about 72 metal atoms, made self-consistent at the one k-point (¼, ¼, ¼). Each run begins with a rough one in PBEsol, which in a charged cell gives a BRMIX warning, as it starts from neutral atoms. Every run is a single point at a structure that r²SCAN relaxed in our DFT code, in a cell that a learned potential had quenched. A defect's structure is a minimum from a search about one site. It needn't be the lowest there, nor its charge the stable one. The cell has one defect for about 100 O, and a uniform background cancels any charge. Its O are matched to the perfect film's by the least movement, which also names any vacant site, and a distance from the defect is from the nearest of that site and its H. r²SCAN and LAK are meta-GGAs, and HSE06 is a screened hybrid. A shift is a core electron's binding energy, as XPS sees it, less its element's mean in the perfect cell. An initial-state shift has no hole, and is that of the depth of r²SCAN's 1s level, for the metals too. A shift with the hole comes from the cost in total energy of taking an electron from one atom's O 1s, In 3d, Ga 2p or Zn 2p shell and out of the cell, while the valence electrons relax, without spin, and the atoms and the other core electrons are held. That cost less the 1s level's depth is set against its mean over eight O, or two atoms of that metal, drawn at random from the perfect cell, and the difference is added to the initial-state shift. A defect's cell is aligned with the perfect one on the levels of the half of the atoms that lie furthest from the defect. The atoms described are any hydroxyl's O, the nearest metal to any H on metal and, where electrons are trapped, the nearby metal or pair of metals whose spheres gain most s electrons in r²SCAN. Beside an H, those must also match the metals that hold the electrons in our DFT code. If that leaves no O or no metal, the most changed one is added, which is that within 4 Å whose 1s level the defect moves most, up or down. In, Ga and Zn count as bonded to O within 2.65, 2.35 and 2.5 Å, and to H within 2.45, 2.2 and 2.25, and H to O within 1.3.", "film's_making": "The film is modelled by 8 cubic, periodic and stoichiometric cells of 168 atoms, with no surface and no hydrogen of their own. A learned potential cooled each from a melt, at 10 K/ps from 1,900 to 700 K, in a swollen box that it then released, which left it less dense, with wider voids. r²SCAN relaxed the cells to zero pressure, though a cube keeps a shear stress of about 1 GPa, and aged them: it put a vacancy (neutral, and +2) or a proton at each O, or a hydride beside each metal atom, relaxed, undid that and relaxed again, and kept any form that was over 0.04 eV lower with no O–O or metal–metal bond. A wider search can still find lower ones. A sputtered or ALD film isn't made so, and its structure may differ.", "known_errors": "An initial-state shift can have the wrong sign beside a defect: in our first 450 or so defects, r²SCAN's hole added 0.4 to 1.0 eV at a hydroxyl, and took 0.3 to 1.0 eV from a metal with trapped electrons, 0.2 ± 0.1 from a hydride's metal and 0.1 ± 0.2 from an O beside a vacancy. Beside a charged defect that was alone, with no free carriers, the shifts would be roughly 0.2 eV higher for each positive charge and lower for each negative one, which can be 100% of them, and that isn't added. The few drawn atoms leave the zero of the shifts with a hole unsure by about 0.04 eV, or 8% of a shift of 0.5 eV. In five defects' cells, a cutoff of 600 eV or four k-points moved r²SCAN's shifts by at most 0.01 eV, or 2% of their mean size. Between gases, such shifts were within about 5% of those of PySCF with all electrons, though each metal had only two or three gases. No larger cell was tried, and no second code has repeated a film.", "lab_check": "Against hydroxyls' measured O 1s shifts in eight crystalline hydroxides and oxyhydroxides, r²SCAN's were 14% (0.16 eV) off on average, mostly too small, which passes our bar of 25%. LAK's and HSE06's were 12% off. In amorphous InGaZnO₄, ZnGa₂O₄ and ZnAl₂O₄, seven separations of O 1s from a metal's line, less the same in that metal's own oxide, were 92% (0.23 eV) off in r²SCAN, which misses that bar, though the sources themselves scatter by 0.1 to 0.3 eV. The shifts of metal–metal bonds in GaSe and InSe had the right sign and were 33% too small, but are too few for a test. No shift at a vacancy or a hydride was checked.", "series": "XPS shifts: oxygen vacancies in amorphous InGaZnO₄ of low density (4.75 g/cm³)", "cell": {"name": "cell 1, site 164", "atoms_with_no_defect": "In24 Ga24 Zn24 O96", "side_Å": 13.92, "film's_density_g/cm³": 4.75}, "charge": "0", "metals_about_the_vacant_site_in_the_perfect_film": "InGaZn", "atoms_within_4_Å_of_the_defect_or_described_below,_by_their_numbers_in_this_cell,_xyz_in_Å": "the vacant site: 0.00 0.00 0.00; In 5: -0.65 1.27 -0.52; Zn 54: 1.56 -0.05 -0.76; O 163: -2.55 0.09 -0.60; Ga 37: -2.06 -1.64 -0.71; O 73: -1.18 -2.37 0.74; O 135: -0.45 0.79 -2.67; Zn 70: 0.80 -2.53 1.05; O 80: -1.78 2.10 1.05; O 146: 2.53 -1.51 0.43; O 122: 1.80 -1.41 -2.15; O 97: -1.24 -2.19 -2.27; O 125: 2.83 1.32 -1.42; Zn 57: -2.32 0.95 2.49; O 133: -0.29 3.26 -1.51; O 99: -1.89 -0.82 3.09; Zn 61: 3.29 2.01 0.24; Ga 41: 2.54 -2.71 -1.06; O 142: 1.05 -3.71 -0.52", "about_this_form": ["In r²SCAN this form's highest filled level lies 0.3 to 0.7 eV under the conduction edge. ", "The film doesn't go back once this defect is undone, so its changes include a lasting rearrangement."], "atoms": [{"line": "O 1s of atom 135", "is": "the most changed O within 4 Å", "neighbours_(and_how_many_O_each_metal_has)": "Ga at 1.79 Å (4 O), In at 2.09 Å (5 O), In at 2.21 Å (4 O)", "from_the_defect_Å": 2.82, "in_the_perfect_film": "Ga at 1.80 Å (4 O), In at 2.11 Å (5 O), In at 2.13 Å (5 O)", "moved_from_there_Å": 0.06, "initial-state_shift_in_r²SCAN_eV": -0.62, "of_which_the_change_from_the_perfect_film_eV": -0.62, "shift_with_the_hole_eV": {"r²SCAN": -0.74, "LAK": -0.75, "HSE06": -0.81}}, {"line": "In 3d of atom 5", "is": "a metal with a share of the trapped electrons", "neighbours": "O at 2.11, 2.21, 2.24 and 2.25 Å; nearest metal Zn at 2.58 Å", "from_the_defect_Å": 1.52, "in_the_perfect_film": "O at 2.05, 2.10, 2.12, 2.13 and 2.19 Å; nearest metal Ga at 2.84 Å", "moved_from_there_Å": 0.67, "s_electrons_gained_in_r²SCAN": 0.13, "initial-state_shift_in_r²SCAN_eV": -0.46, "of_which_the_change_from_the_perfect_film_eV": -0.36, "shift_with_the_hole_eV": {"r²SCAN": -1.04, "LAK": -1.03, "HSE06": -1.17}}, {"line": "Zn 2p of atom 54", "is": "a metal with a share of the trapped electrons", "neighbours": "O at 1.96, 1.98 and 2.12 Å; nearest metal In at 2.58 Å", "from_the_defect_Å": 1.74, "in_the_perfect_film": "O at 1.89, 1.93, 1.93 and 2.12 Å; nearest metal Ga at 2.81 Å", "moved_from_there_Å": 0.18, "s_electrons_gained_in_r²SCAN": 0.06, "initial-state_shift_in_r²SCAN_eV": 0.1, "of_which_the_change_from_the_perfect_film_eV": 0.47, "shift_with_the_hole_eV": {"r²SCAN": -0.74, "LAK": -0.78, "HSE06": -0.84}}], "other_atoms_within_4_Å": {"columns": "the atom (and its neighbours), its distance from the defect in Å, its initial-state shift in r²SCAN, and the change in that from the perfect film, in eV", "rows": ["O 163 (InGaZn) 2.62 0.01 -0.24", "Ga 37 (4 O) 2.72 0.15 0.10", "O 73 (Ga2Zn) 2.74 0.40 0.10", "Zn 70 (4 O) 2.85 0.09 0.05", "O 80 (InGaZn) 2.95 -0.46 -0.43", "O 146 (GaZn3) 2.98 -0.21 -0.08", "O 122 (Ga2Zn) 3.14 -0.76 -0.18", "O 97 (Ga3) 3.39 0.06 -0.45", "O 125 (InZn2) 3.43 -0.49 -0.42", "Zn 57 (4 O) 3.54 0.33 -0.20", "O 133 (In3, was In4) 3.60 -0.42 -0.61", "O 99 (GaZn2) 3.71 0.08 -0.05", "Zn 61 (3 O) 3.86 -0.11 -0.34", "Ga 41 (4 O) 3.86 -0.38 -0.17", "O 142 (Ga2Zn) 3.89 -0.11 -0.20"]}, "initial-state_shifts_in_r²SCAN_of_the_cell's_95_O": {"mean_change_from_the_perfect_film_of_the_11_within_4_Å_eV": -0.29, "greatest_eV": {"here": 1.06, "at_the_same_sites_in_the_perfect_film": 1.22}, "number_over_+0.8_eV": {"here": 3, "at_the_same_sites_in_the_perfect_film": 2}}, "mean_seconds_for_one_hole_on_16_vCPUs,_with_the_last_two_starting_from_r²SCAN's_orbitals": {"the start in PBEsol": 378, "r²SCAN": 600, "LAK": 659, "HSE06": 3036}, "run_times": ["r²SCAN ground state, with core levels and field gradients, in VASP, 2 runs (167 to 168 atoms): 509 to 685 s each on 16 vCPUs (AMD EPYC, Intel Xeon).", "single points with a core hole in r²SCAN, then LAK, then HSE06, in VASP, 3 runs (167 atoms): 4,433 to 5,025 s each on 16 vCPUs (AMD EPYC).", "LAK ground state, with core levels and field gradients, in VASP (167 atoms): 846 s on 16 vCPUs (AMD EPYC).", "HSE06 ground state, with core levels and field gradients, in VASP (167 atoms): 3,877 s on 16 vCPUs (AMD EPYC)."]}